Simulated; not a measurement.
{"formula": "CaBiTaO6", "space_group": "P-31c", "property": "band gap", "method": {"name": "HSE06, without phonons or spin–orbit coupling, but for the values that name the coupling", "program": "dft", "known_error": "In our tests on 25 oxides of early transition metals to which it gave 2 to 4 eV, HSE06 missed the measured gap, mostly an edge of absorption, by 0.4 eV on average, and was usually too wide."}, "notes": ["HSE06's band edges were sought on its k-mesh, at points where the ground state's bands lie at or near their edges, and where its own levels pointed to a narrower gap. So a place that symmetry doesn't fix is usually taken from those bands, and is only rough.", "The change that spin–orbit coupling makes to the gap is from HSE06 made self-consistent with it.", "Coordinates of k are in the reciprocal axes of the conventional cell."], "structure": {"cell": {"a": 5.43, "c": 9.923}, "sites": [["Ca", "2b", 0, 0, 0], ["Bi", "2c", "1/3", "2/3", 0.25], ["Ta", "2d", "2/3", "1/3", 0.25], ["O", "12i", 0.0148, 0.3746, 0.6383]], "relaxed_in": "r²SCAN", "starting_structure": "a calculated one from the Alexandria database"}, "values": {"band_gap_eV": 3.17, "gap_type": "indirect", "valence_top_at": "near k = (0.62, −0.29, 0.4)", "conduction_bottom_at": "Γ", "least_direct_gap_eV": 3.29, "least_direct_gap_at": "Γ", "band_gap_with_spin_orbit_eV": 3.2, "least_direct_gap_with_spin_orbit_eV": 3.31}, "ground_state": {"method": "r²SCAN", "program": "dft", "energy_above_hull_meV_per_atom": 100, "band_gap_eV": 2.19, "band_gap_with_spin_orbit_eV": 2.22, "magnetic_order": "none"}, "run_times": {"this_property": ["HSE06 single point with band energies, 2 runs (18 atoms): 14 s (18 k-points, bands at 1 k-point) and 33 s (48 k-points, bands at 3 k-points) on 16 vCPUs (AMD EPYC).", "HSE06+SOC single point with band energies (18 atoms, 18 k-points, bands at 1 k-point): 79 s on 16 vCPUs (AMD EPYC).", "Together these used 34 vCPU-minutes."]}}